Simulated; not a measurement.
{"formula": "Dy2Pd2In", "space_group": "P4/mbm", "property": "phonon-limited electrical resistivity", "method": {"name": "Harmonic phonons and their coupling to the electrons by linear response in r²SCAN, without spin–orbit coupling, and then the Boltzmann equation, whose result our own script scales to the converged plasma energy", "program": "our DFT code", "known_error": "In our tests it gave 0.35 to 1.6 times the measured resistivities of 37 compounds, and typically 0.85 times, but no crystal in those tests has 4f moments."}, "notes": ["The mesh of phonons stands for a supercell 13 Å wide. The electrons' smearing of 0.4 eV, with which the phonons were calculated, can hide a weak charge-density wave. For the sums over the Fermi surface, the phonons and their coupling were interpolated onto a much denser mesh.", "The resistivity that is given without an axis is the inverse of the conductivity's mean over directions, the mean free path is a mean too, and the plasma energy a root mean square.", "Spin fluctuations are left out, and if they are strong here they would add to the resistivity. The 4f moments of Dy, which would scatter the carriers too, are left out.", "In our tests on 20 superconductors, λ in r²SCAN was typically 1.5 times the value inferred from experiment.", "The remaining notes are on the crystal's structure and ground state.", "Dy is calculated as trivalent, with its 4f electrons held in the core, so their moment and levels are left out. Its PAW file is pslibrary's, regenerated with an added f projector that was set by agreement with VASP."], "caution": "Some of these results are doubtful; see the notes after them.", "values": {"resistivity_300K_microohm_cm": 34, "resistivity_by_axis_300K_microohm_cm": {"a": 38, "c": 29}, "resistivity_rise_300K_percent_per_K": 0.34, "resistivity_77K_microohm_cm": 7.3, "resistivity_of_8nm_wire_along_best_of_three_axes_300K_microohm_cm": 37, "current_weighted_mean_free_path_300K_nm": 6.2, "drude_lifetime_300K_fs": 10, "electronic_thermal_conductivity_by_wiedemann_franz_300K_W_per_m_K": 21, "plasma_energy_eV": 3.8, "plasma_energy_by_axis_eV": {"a": 3.4, "c": 4.4}, "root_mean_square_fermi_speed_1e6_m_per_s": 0.5, "states_of_both_spins_at_fermi_level_per_eV_per_atom": 0.47, "electron_phonon_coupling_lambda": 0.39, "transport_electron_phonon_coupling": 0.42, "phonon_energy_below_which_half_of_the_transport_coupling_lies_meV": 9.8, "phonon_energy_below_which_half_of_the_resistivity_at_77K_lies_meV": 9.4}, "structure": {"cell": {"a": 7.695, "c": 3.665}, "sites": [["Dy", "4g", 0.1741, 0.6741, 0], ["Pd", "4h", 0.3724, 0.8724, 0.5], ["In", "2b", 0, 0, 0.5]], "relaxed_in": "r²SCAN", "starting_structure": "a calculated one from the Materials Project"}, "ground_state": {"method": "r²SCAN", "program": "our DFT code", "energy_above_hull_meV_per_atom": 0, "magnetic_order_without_4f_moments": "none"}, "notes_on_the_results": {"notes": ["The density of states is averaged over much less than 0.1 eV, and a mean over that range differs from it.", "In μΩ cm, the resistivity is 1207 times the transport coupling, λ_tr, over the square of the plasma energy in eV, times 0.99 for how fully 300 K excites the phonons, and times 0.98 for the rest: the current favours the states that scatter least, and the bands change within kT of the Fermi level. The rise with temperature and the value at 77 K are by Ziman's formula, which at 77 K lay 10 to 80% above the full Boltzmann equation in our tests.", "The wire is a square one along c, the best of three directions at right angles, whose walls scatter every electron diffusely. Wires in other directions may differ: in our two tests on cubic metals, they gave up to 7% more in NiAl, and about twice as much in ReO₃.", "The mean free path isn't scaled to the converged plasma energy, and its convergence with the mesh for the Fermi surface wasn't checked. With an eighth of the points on the mesh for the Fermi surface, the resistivity comes out within 1%, and changes by up to 3% along single directions, and the wire's differs by 2%. The full mesh's density of states is within 3% of the converged one. The phonons' own mesh wasn't refined. At q = (0.5, 0, 0) and q = (0.5, 0, 0.5) in the reciprocal axes of the cell that is given, where a distortion would double the primitive cell, the phonons are merely interpolated, so an instability there could be missed.", "The remaining notes are on the crystal's structure and ground state.", "Learned potentials relaxed some other structures of this formula and put them higher, and DFT didn't calculate them, so one may still be lower."]}, "run_times": {"this_property": ["Our DFT code, r²SCAN single point, 2 runs (10 atoms): 7 s (63 k-points) and 15 s (400 k-points) on 4 vCPUs (AMD EPYC).", "Our DFT code, r²SCAN relaxation (10 atoms, 180 k-points, 2 steps): 8 s on 16 vCPUs (AMD EPYC).", "Our DFT code, r²SCAN DFPT electron–phonon coupling with its ground state, Boltzmann resistivity and Eliashberg equations (10 atoms, 216 k-points, 8-point q-mesh, 4,096-point fine k- and q-mesh): 77 min on 60 vCPUs (Intel Xeon).", "Together these used 77 vCPU-hours."]}}